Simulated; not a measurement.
{"formula": "Cu2FeGeS4", "space_group": "I-42m", "property": "surface energy and band edges", "of": {"face": "(1 1 0)", "terminations": ["FeGeS2, with Cu2S2 at 1.88 Å beneath it as cut", "Cu2S2, with FeGeS2 at 1.88 Å beneath it as cut"]}, "method": {"name": "r²SCAN on a slab", "program": "dft"}, "notes": ["The cut breaks 5.1 Cu–S (2.28 Å), 2.6 Fe–S (2.32 Å) and 2.6 Ge–S (2.26 Å) bonds per nm², for the two new faces together.", "The slab's two sides differ, so its energy and stress are their means, and any pair of numbers is in the order of the terminations.", "The slab is bare and stoichiometric. A learned potential (PET-OMat) chose its cut and starting positions, from which r²SCAN relaxed it, with its middle held.", "The remaining notes are on the crystal's structure and ground state.", "r²SCAN can choose the wrong magnetic order, or give one to a crystal that really has none."], "caution": "Some of these results are doubtful; see the notes after them.", "structure": {"cell": {"a": 5.313, "c": 10.437}, "sites": [["Cu", "4d", 0, 0.5, 0.25], ["Fe", "2a", 0, 0, 0], ["Ge", "2b", 0, 0, 0.5], ["S", "8i", 0.2452, 0.2452, 0.3741]], "relaxed_in": "r²SCAN", "starting_structure": "a measured one from the Crystallography Open Database", "slab": {"atoms": 80, "thickness_A": 18.8, "surface_cell": {"a": 6.43, "b": 12.42, "gamma": 79.1}}}, "values": {"mean_surface_energy_J_per_m2": null, "ionisation_energy_eV": null, "electron_affinity_eV": null}, "ground_state": {"method": "r²SCAN", "program": "dft", "energy_above_hull_meV_per_atom": 0, "magnetic_order": "antiferromagnetic"}, "notes_on_the_results": {"notes": ["The slab, or the cell that it's set against, may not have kept the crystal's state of spins and orbitals, since the slab has under a quarter of that cell's gap. So its figures are unreliable, and none is given as a value.", "The remaining notes are on the crystal's structure and ground state.", "Without a U, the gap in r²SCAN of a compound with moments on an open d shell can be several times too narrow."], "on_the_method": {"known_error": "None applies, since it gives no value."}}, "run_times": {"this_property": ["The learned potential PET-OMat, first guess at the structure, which DFT may not use (16 atoms): 10 s on 4 vCPUs (AMD EPYC).", "The learned potential PET-OMat, screening and relaxations of candidate slabs, 5 runs: from 37 s (at most 96 atoms, 1 face) to 3.5 min (at most 96 atoms, 12 faces) on 16 vCPUs, summing to 7.2 min.", "r²SCAN single point, 16 runs (spin-polarised): from 26 s (16 atoms, 126 k-points) to 11 min (96 atoms, 55 k-points, cell with vacuum) on 16 vCPUs (AMD EPYC), summing to 50 min.", "r²SCAN single point, 3 runs (spin-polarised, cell with vacuum): from 7.4 min (96 atoms, 36 k-points) to 7.6 min (80 atoms, 45 k-points) on 32 vCPUs (AMD EPYC), summing to 22 min.", "r²SCAN relaxation in a fixed cell, 7 runs (spin-polarised, cell with vacuum): from 44 s (32 atoms, 15 k-points, 4 steps) to 7.9 min (80 atoms, 18 k-points, 4 steps) on 16 vCPUs (AMD EPYC), summing to 23 min.", "r²SCAN relaxation in a fixed cell (96 atoms, 28 k-points, spin-polarised, cell with vacuum, 5 steps): 5.5 min on 32 vCPUs (AMD EPYC).", "r²SCAN single point with band energies, 2 runs (spin-polarised): 13 s (16 atoms, 64 k-points, bands at 1 k-point) and 2.4 min (48 atoms, 18 k-points, bands at 18 k-points, cell with vacuum) on 16 vCPUs (AMD EPYC).", "r²SCAN single point with band energies (16 atoms, 30 k-points, bands at 1 k-point, spin-polarised): 21 s on 4 vCPUs (AMD EPYC).", "r²SCAN single point with band energies (80 atoms, 45 k-points, bands at 17 k-points, spin-polarised, cell with vacuum): 7.5 min on 32 vCPUs (AMD EPYC).", "HSE06 single point with band energies (16 atoms, 30 k-points, bands at 4 k-points, spin-polarised): 94 s on 16 vCPUs (AMD EPYC).", "HSE06 single point (32 atoms, 8 k-points, spin-polarised, cell with vacuum): 94 min on 16 vCPUs (AMD EPYC).", "HSE06 single point, unfinished, 2 runs (8 k-points, spin-polarised, cell with vacuum): 5.0 h (48 atoms) and 7.5 h (64 atoms) on 32 vCPUs (AMD EPYC).", "Together these used 467 vCPU-hours.", "These runs were for 4 cuts of its faces together."]}}